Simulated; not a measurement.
{"step": "Al(Me-amd)(C2H5)2* → Al(C2H5)2* + Me-amd*", "abbreviations": {"Me-amd": "N,N'-dimethylacetamidinate, C4H9N2"}, "face": "η₂-CuAl(001)", "about": "Part of a network of reactions for the thermal atomic layer deposition of CuAl on itself. That cell is monoclinic, with β = 124.9°. In rev-vdW-DF2 it had the lowest surface energy of 43 endings of 6 low-index faces that aren't polar, each in its smallest cell, at chemical potentials midway between those of the film's equilibria with its two neighbouring solids. In rev-vdW-DF2's tests of this slab with Cl, CO and an adatom, a finer k-mesh than the energies' moved an energy of adsorption by up to 0.02 eV (1.6%), a wider cell (where the site was the same) by 0.01 eV (1.1%), and more held layers by 0.05 eV (3.6%), where the percentages are of those energies' mean size. The film is taken to be this form of the crystal, though it may grow in another, or be amorphous.", "method": "Plane-wave PAW DFT in our DFT code. rev-vdW-DF2 made the structures and vibrations, from starts that learned potentials proposed, and r²SCAN+rVV10, optB88-vdW and RPBE are single points on those structures. optB88-vdW is close kin to rev-vdW-DF2, so their agreement shows little, and RPBE has no dispersion, so it binds large fragments too weakly. A star marks what is adsorbed. Each fragment is alone in its cell on a clean face, where a film that grows is crowded and rough. Energies are electronic, with no zero-point energy unless they say so. The slab is Al72Cu66, with its lowest 96 atoms held, in a cell of 1.48 nm² by 30 Å, with a dipole correction. Its k-mesh is 2×2 shifted for structures and 3×3 shifted for energies, which are extrapolated from a Gaussian smearing of 0.2 eV. Each energy had a search for lower electronic states. rev-vdW-DF2's also tested for a magnet, and the other methods have spin only where it found one. Wavenumbers are with the slab held still, so by the reduced mass the stretch of a bond to one of its atoms is too low, by up to about half where that atom is much the lighter. Reactants and products are each at their lowest found, and apart, from runs that aren't among those timed here. Free molecules and solids were relaxed in rev-vdW-DF2 too, in cells and meshes of their own, and each method has one cutoff for them and the slab. Atoms count as bonded within 1.22 times the sum of their covalent radii plus 0.1 Å, and hollows of different stacking aren't told apart.", "search": "The learned potential PET-MAD began 32 scans, and refined the lowest, which it also tried at 24 other places. Another learned potential climbed from 32 copies of the lowest tops. DFT tried 3 of the lowest paths, and a lower one may exist. Moves between sites and conformers are taken to be faster than the step. One calculator jumped between all these structures, which is the likely cause of any warning on its trajectory's energy.", "known_errors": ["Against 15 barriers of small molecules on Ru, Rh, Ir and NiAl, derived from measurements (three are those of functionals that match molecular beams, one of them RPBE), the mean absolute error was 0.41 eV (46% of the mean size) in rev-vdW-DF2, 0.50 (55%) in r²SCAN+rVV10, 0.35 (39%) in optB88-vdW and 0.16 (18%) in RPBE. On average rev-vdW-DF2 put the 7 from the gas 0.56 eV (77%) too low, the 5 splittings on the surface 0.29 eV (31%) too low and the 3 recombinations 0.28 eV (22%) too high. In rev-vdW-DF2, 29 differences between them of over 0.2 eV (0.87 on average) were 58% off, and 86% had the right sign. So rev-vdW-DF2 missed our pass mark (0.2 eV and 25%, with differences under 50% off and 85% right in sign). RPBE met it. Trends between faces are barely tested. No measured case had a halogen, a precursor or a large ligand, or was on Mo or a silicide.", "In all 26 whole reactions that were checked against tabulated enthalpies (of metal halides, carbonyls and RuO₄), all four methods put the way from the gaseous precursor to the film too far uphill, by a mean 1.6 to 1.9 eV a molecule (47% to 57% of the mean size). Their spread doesn't show this error, and how it's shared among the steps is unknown.", "A random 162 steps were searched again on PET-MAD alone, about three times as hard and from another seed. In rev-vdW-DF2 its top was over 0.1 eV lower (about 14% of a typical barrier) in 24, and that much higher in 11. Only 10 of the lower ones were converged saddles that lead to the products, and those were at most 0.5 eV lower.", "As a test of the program alone, VASP made r²SCAN+rVV10 single points on the same structures for 1099 steps of smaller fragments without spin. Its barriers differed from our DFT code's by a mean 0.004 eV (0.6% of their mean size), and by at most 0.03."], "outcome": "The top is a saddle that was converged on DFT's forces, with a negative curvature along its mode. DFT relaxations from its two sides gave the structures before and after it. Those could stop at 0.05 eV/Å, so either may be a shelf and no true minimum.", "reaction_energy_eV": {"rev-vdW-DF2": -0.26, "r²SCAN+rVV10": -0.35, "optB88-vdW": -0.12, "RPBE": -0.65, "range": "0.53 eV, 154% of their mean size (0.23 eV without RPBE)", "signs": "agree"}, "in_rev-vdW-DF2": {"apart": {"Al(Me-amd)(C2H5)2*": "N to 1 Al (×2); C to 1 Al", "Al(C2H5)2*": "Al to 3 Al and 2 Cu; C to 1 Al", "Me-amd*": "N to 1 Al (×2)"}, "along_the_path": {"before": {"eV_against_the_top_on_the_structures_mesh": -0.24, "parting_Al1–N20_Å": 2.08, "bonded": "Al to 2 Al and 1 Cu; C to 1 Al; N to 1 Al (×2)"}, "top": {"eV_against_the_top_on_the_structures_mesh": 0.0, "parting_Al1–N20_Å": 2.91, "bonded": "Al to 2 Al and 1 Cu; C to 1 Al; N to 1 Al (×2)"}, "after": {"eV_against_the_top_on_the_structures_mesh": -0.14, "parting_Al1–N20_Å": 4.02, "bonded": "Al to 2 Al and 1 Cu; N to 1 Al (×2)"}}, "at_the_top": {"bonds_to_the_slab_Å": {"Al1–Cu(s)": [2.35], "Al1–Al(s)": [2.65, 3.17], "C2–Al(s)": [2.35], "N20–Al(s)": [2.0], "N26–Al(s)": [1.98]}, "own_bonds_Å": {"Al1–C2": 2.12, "C2–C5": 1.54, "Al1–C9": 1.99, "C9–C12": 1.54, "C16–N20": 1.48, "N20–C21": 1.36, "C21–C22": 1.51, "C21–N26": 1.33, "N26–C27": 1.47}, "bader_charge_e": -0.65, "bader_charges_e": {"Al1": 1.89, "C2": -0.82, "C5": 0.01, "C9": -0.63, "C12": 0.03, "C16": 0.29, "N20": -1.34, "C21": 0.98, "C22": 0.01, "N26": -1.37, "C27": 0.3}, "work_function_eV": {"clean": 4.1, "with_it": 3.19}, "d_band_centre_of_the_bonded_atoms_when_clean_eV": -3.42, "largest_move_of_a_slab_atom_Å": 0.43, "wavenumbers_cm-1": "77i 47 59 69 82 96 106 110 120 135 138 156 159 192 216 221 222 245 257 260 271 280 309 338 358 426 443 494 514 553 587 592 610 811 868 891 929 931 950 974 984 1000 1016 1078 1087 1100 1115 1137 1150 1160 1185 1210 1333 1352 1356 1364 1370 1375 1394 1405 1408 1425 1426 1432 1437 1442 1444 1445 1450 1464 1493 2893 2897 2901 2902 2917 2919 2922 2944 2950 2955 2959 2962 2969 2975 2985 2989 2997 3026 3060", "structure_Å": "Al1 0.00 0.00 2.12; C2 -0.23 -2.09 2.42; H3 -0.76 -2.91 1.91; H4 -0.97 -1.79 3.19; C5 1.04 -2.62 3.11; H6 0.79 -3.31 3.94; H7 1.66 -3.18 2.39; H8 1.67 -1.82 3.51; C9 0.24 0.75 3.95; H10 -0.76 0.98 4.37; H11 0.66 -0.04 4.59; C12 1.13 2.00 3.97; H13 0.75 2.79 3.32; H14 2.15 1.77 3.62; H15 1.22 2.42 4.99; C16 -3.45 -1.24 2.93; H17 -3.18 -2.21 2.49; H18 -3.04 -1.19 3.95; H19 -4.55 -1.21 2.99; N20 -2.90 -0.18 2.07; C21 -2.91 1.07 2.59; C22 -3.71 1.35 3.84; H23 -4.57 0.67 3.90; H24 -4.08 2.38 3.84; H25 -3.11 1.21 4.75; N26 -2.22 2.06 2.02; C27 -2.14 3.33 2.76; H28 -1.90 3.17 3.82; H29 -3.07 3.93 2.69; H30 -1.34 3.94 2.32; Cu(s) 0.74 0.74 0.01; Al(s) 0.05 -1.73 0.11; Al(s) -1.38 2.14 0.23; Al(s) -3.39 -0.60 0.17"}}, "notes": ["Whatever has over nine atoms other than H is in a wider cell than the rest. Each energy is taken against its own cell's clean slab.", "No barrier was sought between the gas and its adsorbed state."], "run_times": ["a search for a fragment's poses with the learned potential PET-MAD (168 atoms): 1,841 s on 16 vCPUs (AMD EPYC).", "a search for a step's saddles with the learned potential PET-MAD (168 atoms): 2,085 s on 16 vCPUs (AMD EPYC).", "rev-vdW-DF2 search for a saddle and its ends in our DFT code, with the learned potential PET-MAD choosing the steps, 2 runs (168 atoms): 867 to 4,922 s each on 16 vCPUs (AMD EPYC).", "rev-vdW-DF2 relaxation of a slab in our DFT code (138 atoms): 83 s on 16 vCPUs (AMD EPYC).", "rev-vdW-DF2 single point on a slab in our DFT code, with a search for lower electronic states, 3 runs (138 to 168 atoms): 58 to 892 s each on 16 vCPUs (AMD EPYC, Intel Xeon).", "r²SCAN+rVV10 single point on a slab in our DFT code, with a search for lower electronic states, 2 runs (138 to 168 atoms): 311 to 453 s each on 16 vCPUs (AMD EPYC, Intel Xeon).", "optB88-vdW single point on a slab in our DFT code, with a search for lower electronic states, 2 runs (138 to 168 atoms): 104 to 238 s each on 16 vCPUs (AMD EPYC, Intel Xeon).", "RPBE single point on a slab in our DFT code, with a search for lower electronic states, 2 runs (138 to 168 atoms): 166 to 279 s each on 16 vCPUs (Intel Xeon).", "searches for saddles and their ends with a learned potential, and not DFT (168 atoms): 15 s on one shared H100.", "rev-vdW-DF2 force constants of an adsorbate by finite differences in our DFT code, 5 runs (168 atoms): 1,184 to 3,181 s each on 16 vCPUs (AMD EPYC, Intel Xeon)."]}